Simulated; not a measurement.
{"step": "Mo((CH3)3CN)(N(CH3)2)2* → Mo((CH3)3CN)(N(CH3)2)* + N(CH3)2*", "face": "Mo₅Si₃(110)", "about": "Part of a network of reactions for the thermal atomic layer deposition of Mo5Si3 on itself. The slab was cut from the crystal at rev-vdW-DF2's lattice (a = 9.661, c = 4.905 Å), and is 6.8 Å thick, with its lowest 39% of atoms held and Si outermost. In rev-vdW-DF2 it had the lowest surface energy of 18 endings of 3 low-index faces that aren't polar, each in its smallest cell, at chemical potentials midway between those of the film's equilibria with its two neighbouring solids. In rev-vdW-DF2's tests of this slab with Cl, CO and an adatom, a finer k-mesh than the energies' moved an energy of adsorption by up to 0.01 eV (0.7%), a wider cell (where the site was the same) by 0.010 eV (0.5%), and more held layers by 0.11 eV (5.8%), where the percentages are of those energies' mean size.", "method": "Plane-wave PAW DFT in our DFT code. rev-vdW-DF2 made the structures and vibrations, from starts that learned potentials proposed, and r²SCAN+rVV10, optB88-vdW and RPBE are single points on those structures. optB88-vdW is close kin to rev-vdW-DF2, so their agreement shows little, and RPBE has no dispersion, so it binds large fragments too weakly. A star marks what is adsorbed. Each fragment is alone in its cell on a clean face, where a film that grows is crowded and rough. Energies are electronic, with no zero-point energy unless they say so. The slab is Mo50Si40, with its lowest 35 atoms held, in a cell of 1.68 nm² by 27.5 Å, with a dipole correction. Its k-mesh is 2×2 shifted for structures and 3×3 shifted for energies, which are extrapolated from a Gaussian smearing of 0.2 eV. Each energy had a search for lower electronic states. rev-vdW-DF2's also tested for a magnet, and the other methods have spin only where it found one. Wavenumbers are with the slab held still, so by the reduced mass the stretch of a bond to one of its atoms is too low, by up to about half where that atom is much the lighter. Reactants and products are each at their lowest found, and apart, from runs that aren't among those timed here. Atoms count as bonded within 1.22 times the sum of their covalent radii plus 0.1 Å, and hollows of different stacking aren't told apart.", "search": "The learned potential PET-MAD began 18 scans and 40 guesses with the bonds half made, and refined the lowest, which it also tried at 24 other places. Another learned potential climbed from 32 copies of the lowest tops. DFT tried 1 of the lowest paths, and a lower one may exist. Moves between sites and conformers are taken to be faster than the step. One calculator jumped between all these structures, which is the likely cause of any warning on its trajectory's energy.", "known_errors": ["Against 15 barriers of small molecules on Ru, Rh, Ir and NiAl, derived from measurements (three are those of functionals that match molecular beams, one of them RPBE), the mean absolute error was 0.41 eV (46% of the mean size) in rev-vdW-DF2, 0.50 (55%) in r²SCAN+rVV10, 0.35 (39%) in optB88-vdW and 0.16 (18%) in RPBE. On average rev-vdW-DF2 put the 7 from the gas 0.56 eV (77%) too low, the 5 splittings on the surface 0.29 eV (31%) too low and the 3 recombinations 0.28 eV (22%) too high. In rev-vdW-DF2, 29 differences between them of over 0.2 eV (0.87 on average) were 58% off, and 86% had the right sign. So rev-vdW-DF2 missed our pass mark (0.2 eV and 25%, with differences under 50% off and 85% right in sign). RPBE met it. Trends between faces are barely tested. No measured case had a halogen, a precursor or a large ligand, or was on Mo or a silicide.", "In all 26 whole reactions that were checked against tabulated enthalpies (of metal halides, carbonyls and RuO₄), all four methods put the way from the gaseous precursor to the film too far uphill, by a mean 1.6 to 1.9 eV a molecule (47% to 57% of the mean size). Their spread doesn't show this error, and how it's shared among the steps is unknown.", "A random 162 steps were searched again on PET-MAD alone, about three times as hard and from another seed. In rev-vdW-DF2 its top was over 0.1 eV lower (about 14% of a typical barrier) in 24, and that much higher in 11. Only 10 of the lower ones were converged saddles that lead to the products, and those were at most 0.5 eV lower.", "As a test of the program alone, VASP made r²SCAN+rVV10 single points on the same structures for 1099 steps of smaller fragments without spin. Its barriers differed from our DFT code's by a mean 0.004 eV (0.6% of their mean size), and by at most 0.03."], "outcome": "The top is a saddle that was converged on DFT's forces, with a negative curvature along its mode. DFT relaxations from its two sides gave the structures before and after it. Those could stop at 0.05 eV/Å, so either may be a shelf and no true minimum.", "top_above_the_reactants_eV": {"rev-vdW-DF2": 0.06, "r²SCAN+rVV10": 0.07, "optB88-vdW": 0.05, "RPBE": -0.08, "range": "0.15 eV, of values near zero (0.02 eV without RPBE)"}, "reaction_energy_eV": {"rev-vdW-DF2": -1.32, "r²SCAN+rVV10": -1.37, "optB88-vdW": -1.26, "RPBE": -1.03, "range": "0.34 eV, 27% of their mean size (0.11 eV without RPBE)", "signs": "agree"}, "rates": {"about": "By transition-state theory, at kT/h over the highest in free energy of the top and the two sides, with no tunnelling, diffusion or count of equivalent paths. Where two fragments meet, a constant is per site, and is to be multiplied by both coverages. The adsorbate's atoms vibrate harmonically on a rigid slab, with imaginary modes and those under 50 cm⁻¹ raised to that, which understates the entropy of what is loosely bound.", "°C": [200, 300, 400], "forward": {"rev-vdW-DF2_zero_point_change_to_the_top_eV": -0.02, "rev-vdW-DF2_prefactor_over_the_top_at_300_°C_per_s": "6.6e+12", "log10_rate_constant_per_s": {"rev-vdW-DF2": [12.4, 12.5, 12.6], "r²SCAN+rVV10": [12.3, 12.4, 12.5], "optB88-vdW": [12.6, 12.6, 12.7], "RPBE": [13.0, 13.1, 13.1], "range": [0.7, 0.7, 0.6], "range_without_RPBE": [0.3, 0.2, 0.2]}}, "backward": {"rev-vdW-DF2_zero_point_change_to_the_top_eV": 0.02, "rev-vdW-DF2_prefactor_over_the_top_at_300_°C_per_s": "2.1e+13", "log10_rate_constant_per_s": {"rev-vdW-DF2": [-1.7, 1.0, 2.9], "r²SCAN+rVV10": [-2.4, 0.4, 2.4], "optB88-vdW": [-0.9, 1.7, 3.4], "RPBE": [2.0, 4.1, 5.6], "range": [4.4, 3.7, 3.2], "range_without_RPBE": [1.5, 1.3, 1.0]}}}, "in_rev-vdW-DF2": {"apart": {"Mo((CH3)3CN)(N(CH3)2)2*": "Mo to 3 Mo and 3 Si; N to 2 Mo; N to 1 Si", "Mo((CH3)3CN)(N(CH3)2)*": "Mo to 3 Mo and 3 Si; N to 2 Mo (×2)", "N(CH3)2*": "N to 2 Mo"}, "along_the_path": {"before": {"eV_against_the_top_on_the_structures_mesh": -0.06, "parting_Mo1–N20_Å": 2.46, "bonded": "Mo to 3 Mo and 3 Si; N to 2 Mo; N to 1 Si"}, "top": {"eV_against_the_top_on_the_structures_mesh": 0.0, "parting_Mo1–N20_Å": 2.92, "bonded": "Mo to 3 Mo and 3 Si; N to 2 Mo; N to 1 Si"}, "after": {"eV_against_the_top_on_the_structures_mesh": -0.1, "parting_Mo1–N20_Å": 3.52, "bonded": "Mo to 3 Mo and 3 Si; N to 2 Mo; N to 1 Si"}}, "at_the_top": {"bonds_to_the_slab_Å": {"Mo1–Si(s)": [2.42, 2.56, 2.77], "Mo1–Mo(s)": [2.94, 3.22, 3.38], "N15–Mo(s)": [2.13, 2.18], "N20–Si(s)": [1.81]}, "own_bonds_Å": {"C2–C6": 1.54, "C6–C7": 1.53, "C6–C11": 1.54, "Mo1–N15": 2.15, "C6–N15": 1.52, "C16–N20": 1.47, "N20–C21": 1.47, "Mo1–N29": 1.99, "C25–N29": 1.46, "N29–C30": 1.46}, "bader_charge_e": -0.94, "bader_charges_e": {"Mo1": 0.97, "C2": 0.0, "C6": 0.31, "C7": -0.0, "C11": 0.02, "N15": -1.14, "C16": 0.31, "N20": -1.35, "C21": 0.31, "C25": 0.32, "N29": -1.04, "C30": 0.33}, "work_function_eV": {"clean": 4.94, "with_it": 3.9}, "d_band_centre_of_the_bonded_atoms_when_clean_eV": -0.34, "largest_move_of_a_slab_atom_Å": 0.25, "wavenumbers_cm-1": "40i 61 82 92 96 109 133 141 147 156 159 184 192 200 209 214 236 252 260 276 293 299 311 319 327 331 344 379 388 406 478 522 525 532 564 746 827 886 893 905 915 935 992 998 1014 1022 1044 1067 1092 1110 1122 1130 1133 1186 1192 1205 1208 1327 1334 1362 1374 1379 1391 1392 1402 1411 1413 1414 1418 1425 1427 1432 1433 1435 1445 1446 1454 1463 2863 2875 2877 2879 2897 2910 2925 2926 2935 2955 2964 2966 2986 2999 3001 3004 3006 3011 3020 3028 3081", "structure_Å": "Mo1 0.00 0.00 0.98; C2 -1.93 -1.31 2.90; H3 -0.85 -1.07 2.93; H4 -2.26 -1.38 3.95; H5 -2.04 -2.30 2.43; C6 -2.78 -0.25 2.16; C7 -4.19 -0.83 2.06; H8 -4.57 -1.01 3.08; H9 -4.20 -1.80 1.53; H10 -4.88 -0.14 1.56; C11 -2.87 1.05 2.97; H12 -1.90 1.55 3.04; H13 -3.24 0.83 3.98; H14 -3.58 1.74 2.49; N15 -2.14 0.05 0.81; C16 3.33 -0.34 2.73; H17 4.39 -0.63 2.64; H18 3.22 0.70 2.39; H19 3.07 -0.40 3.80; N20 2.46 -1.24 1.96; C21 2.40 -2.54 2.63; H22 1.74 -3.24 2.09; H23 2.02 -2.42 3.66; H24 3.40 -3.01 2.69; C25 0.35 2.60 2.57; H26 -0.28 2.99 3.40; H27 -0.06 2.99 1.63; H28 1.37 3.02 2.70; N29 0.38 1.15 2.57; C30 0.63 0.67 3.92; H31 1.49 1.19 4.37; H32 -0.25 0.86 4.56; H33 0.83 -0.41 3.93; Mo(s) 0.78 -0.87 -2.02; Si(s) -0.24 1.36 -1.00; Mo(s) 2.44 1.23 -1.00; Mo(s) -1.92 -1.18 -0.91; Si(s) 0.22 -2.36 0.03; Si(s) 2.37 -1.17 0.16; Mo(s) -3.10 1.17 -0.79"}}, "notes": ["Whatever has over nine atoms other than H is in a wider cell than the rest. Each energy is taken against its own cell's clean slab.", "In RPBE the top lies below the reactants or the products, so the barrier is only the rise to the higher of those."], "doubts": ["Some of these results are doubtful; see the notes after them."], "notes_on_the_results": {"doubts": ["Mo((CH3)3CN)(N(CH3)2)* has a ligand that touches its Mo only by another atom than the usual N, which is 3.25 Å away."]}, "run_times": ["a search for a fragment's poses with the learned potential PET-MAD (123 atoms): 1,480 s on 16 vCPUs (AMD EPYC).", "a search for a step's saddles with the learned potential PET-MAD (123 atoms): 1,552 s on 16 vCPUs (Intel Xeon).", "rev-vdW-DF2 search for a saddle and its ends in our DFT code, with the learned potential PET-MAD choosing the steps (123 atoms): 1,157 s on 16 vCPUs (Intel Xeon).", "rev-vdW-DF2 relaxation of a slab in our DFT code (90 atoms): 49 s on 16 vCPUs (AMD EPYC).", "rev-vdW-DF2 single point on a slab in our DFT code, with a search for lower electronic states, 2 runs (90 atoms): 149 to 664 s each on 16 vCPUs (Intel Xeon).", "r²SCAN+rVV10 single point on a slab in our DFT code, with a search for lower electronic states, 2 runs (90 to 123 atoms): 187 to 368 s each on 16 vCPUs (AMD EPYC, Intel Xeon).", "optB88-vdW single point on a slab in our DFT code, with a search for lower electronic states, 2 runs (90 to 123 atoms): 125 to 160 s each on 16 vCPUs (Intel Xeon).", "RPBE single point on a slab in our DFT code, with a search for lower electronic states, 2 runs (90 to 123 atoms): 66 to 114 s each on 16 vCPUs (AMD EPYC).", "searches for saddles and their ends with a learned potential, and not DFT (123 atoms): 29 s on one shared H100.", "a run of our DFT code that needed more memory (123 atoms): 2,191 s on 16 vCPUs (Intel Xeon).", "rev-vdW-DF2 single point on a slab in our DFT code, with a search for lower electronic states (123 atoms): 867 s on 32 vCPUs (Intel Xeon).", "rev-vdW-DF2 force constants of an adsorbate by finite differences in our DFT code, 6 runs (123 atoms): 862 to 2,691 s each on 16 vCPUs (AMD EPYC, Intel Xeon)."]}